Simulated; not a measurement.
{"film": "amorphous Ga₂O₃", "defect": "an oxygen vacancy", "method": "Plane-wave PAW DFT in VASP 6.6.1, with the potentials In_d, Ga_d_GW, Zn, O and H, at 450 eV, in a periodic amorphous cell of about 72 metal atoms, made self-consistent at the one k-point (¼, ¼, ¼). Each run begins with a rough one in PBEsol, which in a charged cell gives a BRMIX warning, as it starts from neutral atoms. Every run is a single point at a structure that r²SCAN relaxed in our DFT code, in a cell that a learned potential had quenched. A defect's structure is a minimum from a search about one site. It needn't be the lowest there, nor its charge the stable one. The cell has one defect for about 100 O, and a uniform background cancels any charge. Its O are matched to the perfect film's by the least movement, which also names any vacant site, and a distance from the defect is from the nearest of that site and its H. The O K edge is the absorption of X-rays by one O's 1s electron, in the dipole approximation, as the mean of three polarisations. The cell is made self-consistent, without spin, with a whole 1s electron or half of one taken from that O and from the cell, in the meta-GGA r²SCAN or LAK. With that density held, the empty levels are found at four special k-points. A line's energy is its level, plus the cost in total energy of the whole hole in the same functional, plus one constant for each method, which puts crystalline ZnO's highest peak at 537.6 eV, the median of seven published spectra, which span 1.1 eV. Lines are Gaussians, 1 eV wide at half height, and there are no vibrations or excitations of a second electron. Everything is for 528 to 548 eV. The edge is where the cross-section first reaches 0.25 Mb, the mean energy is weighted by it, and a peak is a maximum that stands out by 3% of the highest. An initial-state shift is the depth of r²SCAN's 1s level with no hole, less the mean in the perfect cell. For that, the levels of the half of the atoms that lie furthest from the defect are aligned with the perfect cell's. The O is the hydroxyl's, or at a vacancy the one within 4 Å whose level the vacancy changes most, up or down. It's compared with the O at the same site of the perfect film. A film's spectrum would be the mean over all its O. In, Ga and Zn count as bonded to O within 2.65, 2.35 and 2.5 Å, and to H within 2.45, 2.2 and 2.25, and H to O within 1.3.", "film's_making": "The film is modelled by 8 cubic, periodic and stoichiometric cells of 180 atoms, with no surface and no hydrogen of their own. A learned potential cooled each from a melt, at 10 K/ps from 1,900 to 700 K, at no pressure. r²SCAN relaxed the cells to zero pressure, though a cube keeps a shear stress of about 1 GPa, and aged them: it put a vacancy (neutral, and +2) or a proton at each O, or a hydride beside each metal atom, relaxed, undid that and relaxed again, and kept any form that was over 0.04 eV lower with no O–O or metal–metal bond. A wider search can still find lower ones. A sputtered or ALD film isn't made so, and its structure may differ.", "known_errors": "At three sites in r²SCAN with a whole hole, a 3×3×3 mesh in place of the four k-points changed the cross-section by 1% on average, and moved the edge and peaks by at most 0.1 eV, though a faint peak can come or go. No larger cell was tried, and no second code has repeated a spectrum.", "lab_check": "Six measured peaks of crystalline β-Ga₂O₃, In₂O₃ and Mg(OH)₂ were compared with our nearest ones. On the scale that we had fixed beforehand, from the highest peaks of ZnO and MgO, r²SCAN's with a whole hole were 1.0 eV off on average, or 30% of the peaks' spacing, which misses our bar of 15%. That matched different peaks of MgO, so after seeing the spectra we set the scale here on ZnO alone. On it the miss is 0.5 eV (15%) with a whole hole in either functional, which is no fresh test. Half a hole does as well on the oxides, but gives no separate first peak in the hydroxide. The heights weren't checked, and we found no measured spectrum of a film like these or of a defect.", "series": "O K edges: oxygen vacancies in amorphous Ga₂O₃", "cell": {"name": "cell 6, site 102", "atoms_with_no_defect": "Ga72 O108", "side_Å": 12.91, "film's_density_g/cm³": 5.26}, "charge": "0", "metals_about_the_vacant_site_in_the_perfect_film": "Ga3", "atoms_within_4_Å_of_the_defect_or_described_below,_by_their_numbers_in_this_cell,_xyz_in_Å": "the vacant site: 0.00 0.00 0.00; Ga 19: 1.06 -1.13 -0.16; Ga 62: 0.74 1.49 -0.46; Ga 18: -0.61 -0.20 1.63; O 92: -0.53 1.19 -1.96; O 154: -2.08 0.92 0.98; O 173: 2.36 1.18 0.55; O 116: 0.68 -1.57 2.12; O 169: 1.72 -0.75 -1.98; O 74: -1.91 -1.78 1.17; O 88: 0.41 -2.88 -0.20; O 146: 0.27 1.20 2.67; O 152: -0.09 2.96 0.48; O 165: -0.88 -1.61 -2.52; Ga 13: -2.35 1.29 -1.69; O 109: 2.85 -1.55 0.54; Ga 58: -3.31 -0.71 0.50; O 113: -3.17 -0.31 -1.31; Ga 55: 0.48 -0.65 -3.38; Ga 5: 2.04 1.58 2.34; O 174: 1.62 2.56 -1.84; Ga 15: -1.95 2.90 0.85; Ga 70: -0.15 -3.30 1.73; O 114: -1.69 -0.14 3.34; Ga 35: -0.25 -3.32 -1.85; Ga 56: 3.88 0.00 0.38", "O": "atom 165", "is": "the most changed O within 4 Å", "neighbours_(and_how_many_O_each_metal_has)": "Ga at 1.85 Å (4 O), Ga at 1.87 Å (4 O), Ga at 1.95 Å (5 O)", "from_the_defect_Å": 3.12, "in_the_perfect_film": "Ga at 1.85 Å (4 O), Ga at 1.89 Å (5 O), Ga at 1.92 Å (5 O)", "moved_from_there_Å": 0.04, "initial-state_shift_in_r²SCAN_eV": 0.04, "of_which_the_change_from_the_perfect_film_eV": 0.25, "absorption_in_the_perfect_film": {"cross-section_in_Mb_at_every_0.5_eV_from_528_eV": {"r²SCAN, whole hole": "0.00 0.00 0.00 0.00 0.00 0.00 0.00 0.01 0.05 0.17 0.42 0.81 1.02 0.95 0.83 0.65 0.62 0.72 0.78 0.78 0.68 0.70 0.80 0.90 0.96 0.94 0.87 0.76 0.64 0.50 0.37 0.33 0.36 0.36 0.35 0.39 0.42 0.38 0.35 0.35 0.33", "r²SCAN, half a hole": "0.00 0.00 0.00 0.00 0.00 0.00 0.01 0.03 0.08 0.17 0.36 0.60 0.74 0.87 0.87 0.73 0.71 0.76 0.85 0.79 0.73 0.79 0.86 0.95 1.06 1.14 1.13 1.08 0.94 0.69 0.51 0.48 0.48 0.44 0.46 0.52 0.51 0.46 0.44 0.41 0.38", "LAK, whole hole": "0.00 0.00 0.00 0.00 0.00 0.00 0.00 0.02 0.08 0.22 0.46 0.76 0.89 0.86 0.82 0.68 0.65 0.71 0.77 0.74 0.62 0.66 0.76 0.84 0.91 0.92 0.87 0.77 0.63 0.49 0.37 0.33 0.35 0.35 0.35 0.38 0.40 0.36 0.34 0.34 0.31"}, "peaks_in_eV_(and_Mb)": {"r²SCAN, whole hole": "534.0 (1.02), 537.2 (0.79), 540.1 (0.96), 546.0 (0.42)", "r²SCAN, half a hole": "534.7 (0.90), 537.0 (0.85), 540.7 (1.14), 545.7 (0.52)", "LAK, whole hole": "534.0 (0.89), 537.1 (0.78), 540.3 (0.92), 545.9 (0.40)"}, "edge_eV": {"r²SCAN, whole hole": 532.69, "r²SCAN, half a hole": 532.75, "LAK, whole hole": 532.57}, "mean_energy_eV": {"r²SCAN, whole hole": 539.19, "r²SCAN, half a hole": 539.7, "LAK, whole hole": 539.17}}, "absorption_with_the_defect": {"cross-section_in_Mb_at_every_0.5_eV_from_528_eV": {"r²SCAN, whole hole": "0.00 0.00 0.00 0.00 0.00 0.00 0.00 0.01 0.06 0.19 0.41 0.73 1.03 1.09 0.96 0.76 0.71 0.76 0.74 0.71 0.64 0.61 0.70 0.85 0.98 0.92 0.76 0.68 0.62 0.50 0.35 0.28 0.30 0.33 0.34 0.36 0.43 0.44 0.40 0.39 0.41", "r²SCAN, half a hole": "0.00 0.00 0.00 0.00 0.00 0.00 0.00 0.03 0.09 0.18 0.33 0.56 0.77 0.95 1.00 0.87 0.85 0.83 0.83 0.81 0.71 0.69 0.73 0.92 1.12 1.12 0.99 0.95 0.94 0.71 0.46 0.39 0.41 0.40 0.40 0.46 0.51 0.49 0.48 0.49 0.47", "LAK, whole hole": "0.00 0.00 0.00 0.00 0.00 0.00 0.00 0.03 0.10 0.24 0.44 0.71 0.92 0.98 0.93 0.79 0.73 0.74 0.72 0.69 0.58 0.56 0.64 0.79 0.94 0.92 0.76 0.67 0.62 0.50 0.35 0.28 0.30 0.33 0.33 0.35 0.41 0.42 0.38 0.37 0.39"}, "peaks_in_eV_(and_Mb)": {"r²SCAN, whole hole": "534.3 (1.09), 536.6 (0.76), 540.1 (0.98), 546.3 (0.45)", "r²SCAN, half a hole": "534.8 (1.01), 540.2 (1.15), 546.1 (0.51)", "LAK, whole hole": "534.5 (0.98), 540.2 (0.96), 546.3 (0.43)"}, "edge_eV": {"r²SCAN, whole hole": 532.66, "r²SCAN, half a hole": 532.77, "LAK, whole hole": 532.53}, "mean_energy_eV": {"r²SCAN, whole hole": 539.13, "r²SCAN, half a hole": 539.59, "LAK, whole hole": 539.11}}, "change_from_the_perfect_film_eV": {"edge": {"r²SCAN, whole hole": -0.03, "r²SCAN, half a hole": 0.02, "LAK, whole hole": -0.05}, "mean energy": {"r²SCAN, whole hole": -0.06, "r²SCAN, half a hole": -0.11, "LAK, whole hole": -0.06}}, "run_times": ["r²SCAN ground state, with core levels and field gradients, in VASP, 2 runs (179 to 180 atoms): 477 to 647 s each on 16 vCPUs (AMD EPYC, Intel Xeon).", "r²SCAN single point with a core hole, and its absorption at that density, in VASP, 2 runs (179 to 180 atoms): 1,647 to 2,565 s each on 16 vCPUs (Intel Xeon).", "r²SCAN single point with half a core hole, and its absorption at that density, in VASP, 2 runs (179 to 180 atoms): 2,076 to 2,598 s each on 16 vCPUs (AMD EPYC).", "LAK single point with a core hole, and its absorption at that density, in VASP, 2 runs (179 to 180 atoms): 2,139 to 2,781 s each on 16 vCPUs (Intel Xeon).", "LAK ground state, with core levels and field gradients, in VASP, 2 runs (179 to 180 atoms): 567 to 924 s each on 16 vCPUs (AMD EPYC, Intel Xeon)."]}